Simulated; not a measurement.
{"formula": "CaCO3", "space_group": "P-1", "property": "Seebeck coefficient against doping and temperature", "of": {"carriers": "holes"}, "method": {"name": "Boltzmann equation at a constant relaxation time, on r²SCAN's bands with spin–orbit coupling", "program": "The DFT code and BoltzTraP2 26.3.1", "known_error": "In our only tests with gaps over 1 eV in r²SCAN, on three oxides and TiCoSb, whose gaps reach 2.2 eV, it fell short of all 14 measured coefficients, typically by a third."}, "notes": ["BoltzTraP2 interpolated the bands from 228 k-points that symmetry leaves distinct, and misses further points near the edges by about 1 meV.", "Each mass is that of one parabolic band with as many holes and the same conductivity or Seebeck coefficient.", "While one sign of carrier conducts, the coefficient depends on how the relaxation time changes with energy, and not on its length. The second set of values has scattering in proportion to the density of states, which in doped crystals missed measurements by more, nearly always falling short, and sometimes had the wrong sign.", "Doping only moves the Fermi level in the static crystal's bands, which is crude at 10²¹ per cm³. Phonon drag and polarons are left out, and whether the crystal can be so doped or so heated isn't calculated.", "The remaining notes are on the crystal's structure and ground state.", "The gap in r²SCAN is typically 20 to 30% too narrow, by our tests."], "caution": "Some of these results are doubtful; see the notes after them.", "structure": {"cell": {"a": 6.211, "b": 6.416, "c": 6.429, "alpha": 94.12, "beta": 105.74, "gamma": 106.44}, "sites": [["Ca", "2i", 0.0409, 0.2642, 0.3273], ["Ca", "2i", 0.4521, 0.8081, 0.222], ["C", "2i", 0.0105, 0.2408, 0.7767], ["C", "2i", 0.4795, 0.2691, 0.2649], ["O", "2i", 0.0431, 0.7717, 0.0467], ["O", "2i", 0.0837, 0.6494, 0.3629], ["O", "2i", 0.1422, 0.1372, 0.7227], ["O", "2i", 0.3802, 0.1372, 0.3802], ["O", "2i", 0.389, 0.7958, 0.8329], ["O", "2i", 0.438, 0.45, 0.2477]], "relaxed_in": "r²SCAN", "starting_structure": "a calculated one from the Materials Project"}, "values": {"net_doping_per_cm3": [1e+18, 1e+19, 1e+20, 1e+21], "seebeck_coefficient_microvolt_per_K": {"300 K": [690, 492, 296, 117], "600 K": [760, 562, 364, 168], "900 K": [797, 599, 401, 203]}, "seebeck_coefficient_with_scattering_by_density_of_states_microvolt_per_K": {"300 K": [629, 431, 237, 62], "600 K": [713, 514, 317, 125], "900 K": [759, 561, 362, 167]}, "seebeck_coefficient_by_axis_microvolt_per_K": {"best conducting": {"300 K": [692, 494, 299, 121], "600 K": [762, 563, 365, 169], "900 K": [794, 596, 398, 199]}, "second": {"300 K": [684, 486, 290, 108], "600 K": [756, 557, 359, 164], "900 K": [800, 602, 404, 208]}, "third": {"300 K": [685, 487, 291, 108], "600 K": [775, 577, 380, 192], "900 K": [839, 641, 443, 253]}}, "conductivity_over_relaxation_time_1e18_per_ohm_m_s": {"300 K": [0.0094, 0.094, 0.92, 7.8], "600 K": [0.0061, 0.061, 0.6, 5.2], "900 K": [0.0042, 0.042, 0.42, 3.7]}, "conductivity_over_relaxation_time_by_axis_1e18_per_ohm_m_s": {"best conducting": {"300 K": [0.02, 0.2, 1.9, 17], "600 K": [0.013, 0.13, 1.3, 11], "900 K": [0.009, 0.09, 0.89, 8.0]}, "second": {"300 K": [0.0077, 0.077, 0.75, 6.1], "600 K": [0.0048, 0.048, 0.47, 4.0], "900 K": [0.0032, 0.032, 0.32, 2.9]}, "third": {"300 K": [0.00081, 0.0081, 0.08, 0.64], "600 K": [0.00053, 0.0053, 0.053, 0.46], "900 K": [0.00042, 0.0042, 0.042, 0.39]}}, "fermi_level_below_the_valence_band_top_eV": {"300 K": [-0.15, -0.09, -0.02, 0.06], "600 K": [-0.36, -0.24, -0.12, 0.02], "900 K": [-0.59, -0.41, -0.23, -0.04]}, "conductivity_mass_in_electron_masses": {"300 K": [3.0, 3.0, 3.1, 3.6], "600 K": [4.6, 4.6, 4.7, 5.4], "900 K": [6.7, 6.7, 6.8, 7.5]}, "seebeck_mass_in_electron_masses": {"300 K": [4.6, 4.6, 4.6, 4.4], "600 K": [4.0, 4.0, 3.9, 3.6], "900 K": [3.5, 3.5, 3.5, 3.3]}, "highest_power_factor_over_relaxation_time_1e10_W_per_m_K2_s": {"300 K": 12, "600 K": 15, "900 K": 15}, "doping_at_that_power_factor_per_cm3": {"300 K": 5e+20, "600 K": 8e+20, "900 K": 1e+21}, "seebeck_coefficient_at_that_power_factor_microvolt_per_K": {"300 K": 164, "600 K": 191, "900 K": 203}, "gap_of_these_bands_eV": 5.75}, "ground_state": {"method": "r²SCAN", "program": "dft", "energy_above_hull_meV_per_atom": 0, "magnetic_order": "none"}, "notes_on_the_results": {"notes": ["The bands have a gap of 5.75 eV, against a gap of 5.75 eV without spin–orbit coupling.", "Within 0.3 eV of their top, the valence bands have maxima at Γ (one valley), at a point near k = (0.18, −0.33, 0.18) (2 valleys, 0.21 eV lower) and at the zone-boundary point k = (0.5, 0, 0) (one valley, 0.23 eV lower). Here k is in the reciprocal axes of the conventional cell. Valleys with a barrier of under 15 meV between them count as one.", "The values without an axis are for grains of all orientations side by side. In so low a symmetry the axes are the conductivity's principal ones, which are found anew at each doping and temperature. It can conduct under 5% as well along the third as it does at best, so the coefficient there is of little use.", "The highest power factor is sought among the dopings of 10¹⁷ to 10²¹ per cm³ that give the coefficient the carriers' own sign, and leave the Fermi level within 0.5 eV of the gap. At 900 K it is still rising at one of those limits."]}, "run_times": {"this_property": ["r²SCAN+SOC single point with band energies, 2 runs (20 atoms, 48 k-points): 34 s (bands at 91 k-points) and 80 s (bands at 177 k-points) on 16 vCPUs.", "BoltzTraP2, band interpolation and Boltzmann transport (20 atoms, 11 bands, 228 irreducible k-points): 7 s on 4 vCPUs (AMD EPYC).", "BoltzTraP2, band interpolation and search for valleys (20 atoms, 11 bands, 228 irreducible k-points): 2 s on 4 vCPUs (Intel Xeon).", "Together these used 31 vCPU-minutes."]}}